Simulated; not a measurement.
{"formula": "Cu2O3", "space_group": "Fdd2", "property": "point defect", "of": {"defect": "interstitial O"}, "method": {"name": "HSE06 supercell at one k-point, with the atoms held where r²SCAN left them after a search in PBEsol, and corrected for its size", "program": "VASP 6.6.1, with our DFT code for the band gap and the permittivities, and pydefect 0.10.1 for the correction"}, "notes": ["Charges from +2 to −2 were calculated, in a supercell of 80 atoms whose images lie 9.6 Å apart. There, at one mean-value k-point, away from Γ, VASP relaxed 20 defect structures with PBEsol, and then, with r²SCAN, the best at each charge that the defect held. A relaxation stops, often at its first step in the second functional, once it is predicted to gain under 4 meV more in the first or 8 meV in the second, and that gain is counted. One that runs out of steps may have up to 50 meV left. The size correction (after Kumagai and Oba) uses a static permittivity of 11.3 to 17.8 by axis, from our DFT code's perturbation theory with r²SCAN. That functional gives this crystal a direct gap of only 0.42 eV, so the permittivity is a rough one, from a coarse k-mesh that avoids the points of high symmetry.", "Each charge's spin was chosen at a k-point that splits degenerate levels, and in PBEsol unless another came close there, so a higher one may be the true one. Only its likeliest places were calculated, so a lower one may have been missed. Only the nearest neighbours are listed, so longer bonds may be left out."], "caution": "Some of these results are doubtful; see the notes after them.", "structure": {"cell": {"a": 9.577, "b": 11.875, "c": 3.446}, "sites": [["Cu", "16b", 0.1165, 0.2031, 0], ["O", "8a", 0, 0, 0.0763], ["O", "16b", 0.018, 0.3318, 0.1223]], "relaxed_in": "r²SCAN", "starting_structure": "a calculated one from the Alexandria database"}, "values": {"host_band_gap_eV": 1.54, "stable_charges": [1, 0], "further_charges_may_be_stable": true, "transition_levels": [{"charges": "+1/0", "above_valence_band_eV": 0.28, "below_conduction_band_eV": 1.27}]}, "ground_state": {"method": "r²SCAN", "program": "our DFT code", "energy_above_hull_meV_per_atom": 73, "magnetic_order": "none"}, "notes_on_the_results": {"notes": ["VASP then ran HSE06 on three of the defect's structures and on the perfect cell, with the atoms held. Those are the states that were stable in r²SCAN or might become so, and the hybrid hasn't tested any other charge. The valence-band top is the perfect cell's highest level, moved by r²SCAN's step from its k-point to the true top, and the gap of 1.5 eV is HSE06's by our DFT code.", "A charge of +2 isn't counted, since its last carriers may belong to the host, and stay near the defect only in so small a cell. But it may be a real state of the defect.", "As the Fermi level rises through the gap, the defect's charge seems to go from +2 to +1, then 0. (+2/+1) isn't settled, and came out 0.18 eV above the valence-band top and 1.37 eV below the conduction-band bottom. (+1/0) lies 0.28 eV above the valence-band top and 1.27 eV below the conduction-band bottom. No negative state was found to be stable in the gap.", "Counting from the valence-band top, the study from r²SCAN's energies, in the same gap, has (+1/0) at 0.46 eV.", "At a charge of 0, it has 1 O at 1.33 Å. At a charge of +1, with one unpaired electron and 74% of the atoms' spin on two O, it has 1 O at 1.27 Å. At a charge of +2, with two unpaired electrons and 60% of the atoms' spin on three O, it has 1 O at 1.29 Å.", "At a charge of +2, HSE06 leaves a force of 1.9 eV/Å, net of any in the perfect cell, on an atom, so that state might gain up to some tenths of an eV by relaxing.", "That near the valence-band top, and at so high a charge, (+2/+1) may not lie in the gap at all, given the error of the correction for the cell's size.", "The remaining notes are on the crystal's structure and ground state.", "In r²SCAN, a gap as narrow as this crystal's is often half the real one, or less."], "on_the_method": {"known_error": "This sort of defect wasn't checked systematically, but donors' levels deeper than 0.1 eV were 0.3 eV from measured ones on average, and anion vacancies' 0.5 eV."}}, "run_times": {"this_property": ["Our DFT code, r²SCAN single point (10 atoms, 160 k-points): 12 s on 4 vCPUs (Intel Xeon).", "Our DFT code, HSE06 single point with band energies (10 atoms, 192 k-points, bands at 3 k-points): 3.2 min on 16 vCPUs (Intel Xeon).", "Our DFT code, r²SCAN single point with band energies (10 atoms, 192 k-points, bands at 4 k-points): 13 s on 4 vCPUs (Intel Xeon).", "Our DFT code, r²SCAN DFPT permittivity and Born charges with their ground state (10 atoms, 81 k-points): 12 min on 4 vCPUs (Intel Xeon).", "Our DFT code, r²SCAN DFPT Γ-point phonons with their ground state (10 atoms, 81 k-points): 15 min on 16 vCPUs (AMD EPYC).", "pydefect, finite-size charge corrections, 18 runs: 1 to 5 s each on 4 vCPUs, summing to 43 s.", "Its runs, timed or not, include those on the perfect crystal, and the semilocal search for the defect's structures."]}}